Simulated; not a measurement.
{"formula": "ScMgAu2Si2", "space_group": "P-6m2", "property": "Bader charges", "method": {"name": "r²SCAN, with Bader's analysis of the density", "program": "our DFT code", "known_error": "In our tests on over 100 crystals, our DFT code's and VASP's mean charges of an element differed by 0.01 e in the median, and by about 0.3 e at most, in perchlorates, where our DFT code's match a calculation with all the electrons."}, "notes": ["A Bader charge is not an oxidation state: in a salt it's usually smaller, and in an alloy it also counts how the atoms share the space.", "Our own script averages the atoms' charges, and gives any maximum of the density on a bond between two like atoms of a non-metal or metalloid to those atoms.", "Electrons between the atoms, as in an electride, count as an atom's unless the density has a maximum there.", "The values leave out spin–orbit coupling."], "values": {"mean_charges_e": {"Sc": 1.57, "Mg": 1.64, "Au": -1.53, "Si": -0.08}, "mean_basin_volumes_Å3": {"Sc": 10.8, "Mg": 6.0, "Au": 26.9, "Si": 17.1}}, "structure": {"cell": {"a": 4.189, "c": 6.906}, "sites": [["Sc", "1a", 0, 0, 0], ["Mg", "1b", 0, 0, 0.5], ["Au", "2h", "1/3", "2/3", 0.2832], ["Si", "2i", "2/3", "1/3", 0.1978]], "relaxed_in": "r²SCAN", "starting_structure": "a calculated one, made by putting other elements into a structure from the Materials Project or the Crystallography Open Database and relaxing it with the learned potential PET-OMat"}, "ground_state": {"method": "r²SCAN", "program": "our DFT code", "energy_above_hull_meV_per_atom": 0, "magnetic_order": "none"}, "run_times": {"this_property": ["Our DFT code, r²SCAN single point with Bader charges (6 atoms, 1,008 k-points): 24 s on 4 vCPUs (AMD EPYC)."]}}